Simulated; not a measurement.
{"formula": "C13H10ClN3O3", "space_group": "P-1", "property": "spin–orbit splittings at the band edges", "method": {"name": "r²SCAN with spin–orbit coupling", "program": "dft", "known_error": "In our tests on 11 semiconductors with no atom heavier than tellurium, r²SCAN's split-off energies were typically 5% under the measured ones (in Carrier and Wei, arXiv:cond-mat/0403409), while its gaps are usually too narrow, and its spin splittings have had only one test against measurement (Sakano et al., arXiv:1205.3005)."}, "notes": ["The bands, and so the gap, were made self-consistent with spin–orbit coupling, with no atom moved.", "The crystal has an inversion, which with time reversal keeps every level twofold, so no band's spins are split.", "Coordinates of k are in the reciprocal axes of the conventional cell.", "The remaining notes are on the crystal's structure and ground state.", "In a crystal of molecules, the gap in r²SCAN+rVV10 was typically 35 to 45% narrower than by G₀W₀ in our tests."], "structure": {"cell": {"a": 5.876, "b": 7.039, "c": 15.655, "alpha": 79.07, "beta": 81.44, "gamma": 64.86}, "sites": [["C", "2i", 0.009, 0.2793, 0.4549], ["C", "2i", 0.0097, 0.2138, 0.8808], ["C", "2i", 0.0437, 0.7888, 0.4514], ["C", "2i", 0.0924, 0.0653, 0.6935], ["C", "2i", 0.1181, 0.4813, 0.8129], ["C", "2i", 0.1487, 0.1158, 0.6056], ["C", "2i", 0.1567, 0.8919, 0.2746], ["C", "2i", 0.2207, 0.9527, 0.1809], ["C", "2i", 0.244, 0.3076, 0.9544], ["C", "2i", 0.2465, 0.4605, 0.8842], ["C", "2i", 0.2916, 0.7527, 0.4201], ["C", "2i", 0.3138, 0.3239, 0.3471], ["C", "2i", 0.3473, 0.8052, 0.332], ["H", "2i", 0.126, 1.0032, 0.0562], ["H", "2i", 0.1116, 0.5976, 0.7555], ["H", "2i", 0.1766, 0.4815, 0.3249], ["H", "2i", 0.2414, -0.0074, 0.7379], ["H", "2i", 0.3416, 0.0812, 0.5802], ["H", "2i", 0.3188, 0.2133, 0.3058], ["H", "2i", 0.3387, 0.2816, 0.0127], ["H", "2i", 0.4395, 0.6803, 0.4648], ["H", "2i", 0.499, 0.3231, 0.3472], ["H", "2i", 0.4598, 0.2264, 0.693], ["O", "2i", 0.1467, 0.6487, 0.5989], ["O", "2i", 0.2483, 0.2566, 0.4366], ["O", "2i", 0.3607, 0.0458, 0.1597], ["N", "2i", -0.0012, 0.3591, 0.8116], ["N", "2i", 0.1132, 0.9165, 0.1168], ["N", "2i", 0.1257, 0.1839, 0.9529], ["Cl", "2i", 0.401, 0.6212, 0.8835]], "relaxed_in": "r²SCAN+rVV10", "starting_structure": "a measured one from the Crystallography Open Database"}, "values": {"r²SCAN_gap_without_the_coupling_eV": 2.98, "r²SCAN_gap_with_the_coupling_eV": 2.98, "valence_top_at": "zone-boundary point k = (0, 0.5, 0.5)", "conduction_bottom_at": "near k = (0.08, 0.12, 0.17)", "valence_spin_splitting_meV": 0, "valence_spin_splitting_coefficient_α_eV_Å": 0, "conduction_spin_splitting_meV": 0, "conduction_spin_splitting_coefficient_α_eV_Å": 0}, "ground_state": {"method": "r²SCAN+rVV10", "program": "dft", "energy_above_hull_meV_per_atom": 272, "magnetic_order": "none"}, "notes_on_the_results": {"notes": ["Without the coupling, neither edge is a threefold level that lies clear of the other bands, so no split-off energy is given.", "The remaining notes are on the crystal's structure and ground state.", "Its volume ends 8% smaller than in the measured structure from which it began. The calculation leaves out thermal and zero-point expansion."]}, "run_times": {"this_property": ["r²SCAN single point, 2 runs (60 atoms): 5 s (24 k-points) and 16 s (84 k-points) on 16 vCPUs (AMD EPYC).", "r²SCAN single point with band energies, 2 runs (60 atoms, 24 k-points): 9 s (bands at 30 k-points) and 33 s (bands at 79 k-points) on 16 vCPUs.", "r²SCAN+SOC single point with band energies (60 atoms, 24 k-points, with a search for the band edges over many further k-points): 41 s on 16 vCPUs (Intel Xeon).", "Together these used 28 vCPU-minutes."]}}